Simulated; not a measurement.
{"subject": "Diffusion of Ni in place of Al, with one Al vacancy, along the Σ3 (112)[1-10] symmetric tilt boundary of IrAl (CsCl type)", "series": ["Vacancies, alone or with a guest, diffusing along the Σ3 (112)[1-10] symmetric tilt boundary of IrAl (CsCl type), in which the moving element changes", "Diffusion of Ni in place of Al, with one Al vacancy, along grain boundaries of IrAl (CsCl type), in which the boundary changes"], "method": "Plane-wave PAW r²SCAN, at a cutoff of 570 eV, with no spin–orbit coupling, zero-point energy, tunnelling or entropy. The periodic cell has 160 sites and one defect, 9.9 Å from its images. Its size is fixed, as are the atoms at its second boundary, 12.4 Å away. The perfect crystal's cell has 128 sites, and meshes that are about as dense. The perfect crystal's lowest form was also relaxed in r²SCAN in a cell of 432 sites. That changes its lowest energy by -0.22 eV in r²SCAN, and the segregation energies count from there. PBEsol and RPBE take r²SCAN's change. The perfect crystal's barriers are still the smaller cell's. A learned potential proposed the defect's forms and the hops between them, some of several atoms at once, within about 4.5 Å of the boundary. An optimiser of ours then relaxed on r²SCAN's forces the forms that might be lowest, and the forms and saddles of the lowest routes, aiming at 0.03 eV/Å, on 4 k-points and with a Gaussian smearing of 0.25 eV. It passed by those of the host's hops that the potential, corrected by the case's DFT results, put about 0.3 eV or more under their route's top. Hops in which atoms pass from site to site in a ring round the cell, or that take an antisite about half its width from the rest of the defect, were left out. Each relaxed hop was traced from end to end, in steps that move no atom by more than about 1 Å, so a short one may have no points but its ends and its top. No frequencies were calculated. Each energy is a single point on 27 k-points, with a search for lower electronic states, extrapolated from a smearing of 0.15 eV. There the program solves a few k-points and interpolates to the rest, and the search's trials take a coarser mesh. The other methods are such single points on r²SCAN's deciding structures, on 27 k-points, scaled to their own volume of IrAl: PBEsol (360 eV, lengths × 0.9984) and RPBE (360 eV, lengths × 1.0128). Lengths, charges and moments are r²SCAN's. A route is a chain of hops that carries Ni on without end, at least partly along the named direction, and its migration barrier is its highest point over that defect's lowest form. A guest and its vacancy or extra atom travel together, within about half the cell's width, so routes on which they part are left out. Of the host's atoms only Al was sent from site to site, so forms and routes with antisites weren't sought, though any that turned up count. They could raise or lower the barrier. Each migration barrier counts from the lowest state in its own cell, so where the boundary binds the mover it can have a higher one than the crystal and still carry more.", "known_errors": "In random cases without a gap, a second search, twice as hard and on another potential, changed the easiest direction's value by 0.03 eV on average (2% of the mean value), and by over 0.1 eV in 4 of 32, and the other direction's by 0.02 eV on average (1% of the mean value), and by over 0.1 eV in 3 of 32. In tests, mostly of metals' grain boundaries, a new search in a cell of about twice the area changed the easiest direction's value by 0.15 eV on average (8% of the mean value), and by over 0.1 eV in 7 of 12, and the other direction's by 0.13 eV on average (6% of the mean value), and by over 0.1 eV in 3 of 11. One ordered boundary or interface at 0 K isn't a real one, which is more disordered and has many routes. Perfect IrAl is barely stable against vacancies, and in r²SCAN slightly unstable. ", "lab_check": "Too few measurements could be compared to pass or fail our migration barriers in conducting compounds. The mean error of r²SCAN was 1.56 eV for 3 loosely measured activation energies of guests in films of TiN (205% of their size, with all of ours too high). Such measurements disagree widely, and a film may have open gaps between its grains.", "clean_boundary": {"method": "r²SCAN", "crystal": "CsCl type", "sigma": 3, "disorientation_deg": 60.0, "energy_J_m2": 0.603, "excess_volume_A": 0.17, "work_of_separation_J_m2": 4.16, "roomiest_hole_radius_A": 1.9, "roomiest_hole_radius_in_the_bulk_A": 1.67, "repeat_in_coincidence_cells": 1, "found_by": "A search of 1,282 trials on interatomic potentials, ranked by the learned PET-MAD, varied the grains' slide, the boundary's number of atoms and its repeat, at the crystal's composition. r²SCAN relaxed the lowest candidates, and this is the lowest of those that ended soundly, or the simplest that ties with it."}, "doubts": ["Some of these results are doubtful; see the notes after them."], "in_the_perfect_crystal": [{"defect": "Ni in place of Al, with one Al vacancy", "searched": {"PET-MAD": {"starts": 20, "forms": 5, "paths": 5}, "r²SCAN": {"forms": 5, "paths": 2}}, "forms": [{"form": "A", "Ni": {"neighbours_A": {"Ir": [2.6, 2.6, 2.6, 2.61, 2.61, 2.61, 2.61, 2.61], "Al": [2.95, 2.95, 2.95, 2.96, 2.97, 2.98]}, "next_atom_beyond_those_A": 4.22, "Voronoi_volume_A3": 13.4, "from_the_nearest_Al_site_A": 0.0, "Bader_charge_e": 0.33, "moment_muB": 0.88}, "emptiest_Al_site_before_it_was_emptied": {"neighbours_A": {"Ir": [2.59, 2.59, 2.59, 2.59, 2.59, 2.59, 2.59, 2.59], "Al": [2.99, 2.99, 2.99, 2.99, 2.99, 2.99]}, "next_atom_beyond_those_A": 4.23, "Voronoi_volume_A3": 13.4}, "nearest_atom_to_that_site_now_A": 2.59, "Ni_to_that_A": 6.69, "over_the_lowest_form_eV": {"r²SCAN": 0.0}}, {"form": "B", "Ni": {"neighbours_A": {"Ir": [2.58, 2.6, 2.61, 2.61, 2.61, 2.61, 2.62, 2.63], "Al": [2.94, 2.94, 2.94, 2.97, 2.97, 2.97]}, "next_atom_beyond_those_A": 4.21, "Voronoi_volume_A3": 13.5, "from_the_nearest_Al_site_A": 0.03, "Bader_charge_e": 0.34, "moment_muB": 0.89}, "emptiest_Al_site_before_it_was_emptied": {"neighbours_A": {"Ir": [2.59, 2.59, 2.59, 2.59, 2.59, 2.59, 2.59, 2.59], "Al": [2.99, 2.99, 2.99, 2.99, 2.99, 2.99]}, "next_atom_beyond_those_A": 4.23, "Voronoi_volume_A3": 13.4}, "nearest_atom_to_that_site_now_A": 2.58, "Ni_to_that_A": 5.16, "over_the_lowest_form_eV": {"r²SCAN": 0.07}}, {"form": "C", "Ni": {"neighbours_A": {"Ir": [2.59, 2.6, 2.6, 2.6, 2.6, 2.6, 2.6, 2.6], "Al": [2.95, 2.95, 2.95, 2.96, 3.03, 3.03]}, "next_atom_beyond_those_A": 4.22, "Voronoi_volume_A3": 13.4, "from_the_nearest_Al_site_A": 0.0, "Bader_charge_e": 0.33, "moment_muB": 0.9}, "emptiest_Al_site_before_it_was_emptied": {"neighbours_A": {"Ir": [2.59, 2.59, 2.59, 2.59, 2.59, 2.59, 2.59, 2.59], "Al": [2.99, 2.99, 2.99, 2.99, 2.99, 2.99]}, "next_atom_beyond_those_A": 4.23, "Voronoi_volume_A3": 13.4}, "nearest_atom_to_that_site_now_A": 2.59, "Ni_to_that_A": 5.99, "over_the_lowest_form_eV": {"r²SCAN": 0.07}}, {"form": "D", "Ni": {"neighbours_A": {"Ir": [2.57, 2.57, 2.57, 2.57, 2.62, 2.62, 2.62, 2.63], "Al": [2.94, 2.94, 2.94, 2.94, 3.0]}, "next_atom_beyond_those_A": 4.16, "Voronoi_volume_A3": 13.6, "from_the_nearest_Al_site_A": 0.03, "Bader_charge_e": 0.34, "moment_muB": 0.94}, "emptiest_Al_site_before_it_was_emptied": {"neighbours_A": {"Ir": [2.59, 2.59, 2.59, 2.59, 2.59, 2.59, 2.59, 2.59], "Al": [2.99, 2.99, 2.99, 2.99, 2.99, 2.99]}, "next_atom_beyond_those_A": 4.23, "Voronoi_volume_A3": 13.4}, "nearest_atom_to_that_site_now_A": 2.58, "Ni_to_that_A": 2.96, "over_the_lowest_form_eV": {"r²SCAN": 0.25}}], "main_hops": [{"hop": 1, "between_forms": ["D", "D"], "atoms_that_move_A": [["Ni", 2.93]], "Ni_at_the_top": {"neighbours_A": {"Ir": [2.33, 2.33, 2.33, 2.33]}, "next_atom_beyond_those_A": 3.28, "Voronoi_volume_A3": 17.4, "Bader_charge_e": 0.31, "moment_muB": 0.95}, "top_over_its_two_ends_eV": {"r²SCAN": [2.56, 2.56]}, "top_over_the_lowest_form_eV": {"r²SCAN": 2.8}}], "lowest_route_in_any_direction": {"hops_in_a_repeat": 5, "repeat_A": 2.99, "highest_hop": 1, "migration_barrier_eV": {"r²SCAN": 2.8, "PBEsol": 3.02, "RPBE": 2.7}}}], "at_the_boundary": [{"defect": "Ni in place of Al, with one Al vacancy", "searched": {"PET-MAD": {"starts": 76, "forms": 72, "paths": 205}, "r²SCAN": {"forms": 15, "paths": 8, "further_tops_looked_at": 4}}, "forms": [{"form": "A", "Ni": {"height_A": 1.16, "neighbours_A": {"Al": [2.4, 2.91, 2.91, 2.97, 2.98, 3.08], "Ir": [2.62, 2.63, 2.65, 2.65, 2.66, 2.66, 2.75]}, "next_atom_beyond_those_A": 3.58, "Voronoi_volume_A3": 13.9, "from_the_nearest_Al_site_A": 0.18, "Bader_charge_e": 0.03, "moment_muB": 0.72}, "emptiest_Al_site_before_it_was_emptied": {"height_A": 1.33, "neighbours_A": {"Ir": [2.58, 2.58, 2.58, 2.58, 2.61, 2.65, 2.65], "Al": [2.67, 2.95, 2.95, 2.98, 3.03, 3.03]}, "next_atom_beyond_those_A": 3.73, "Voronoi_volume_A3": 13.9}, "nearest_atom_to_that_site_now_A": 2.31, "Ni_to_that_A": 5.74, "over_the_lowest_form_eV": {"r²SCAN": 0.0}}, {"form": "B", "Ni": {"height_A": 1.17, "neighbours_A": {"Al": [2.4, 2.88, 2.9, 2.99, 3.0, 3.03], "Ir": [2.59, 2.6, 2.62, 2.64, 2.65, 2.65, 2.75]}, "next_atom_beyond_those_A": 3.6, "Voronoi_volume_A3": 13.7, "from_the_nearest_Al_site_A": 0.17, "Bader_charge_e": 0.05, "moment_muB": 0.72}, "emptiest_Al_site_before_it_was_emptied": {"height_A": 1.33, "neighbours_A": {"Ir": [2.58, 2.58, 2.58, 2.58, 2.61, 2.65, 2.65], "Al": [2.67, 2.95, 2.95, 2.98, 3.03, 3.03]}, "next_atom_beyond_those_A": 3.73, "Voronoi_volume_A3": 13.9}, "nearest_atom_to_that_site_now_A": 2.3, "Ni_to_that_A": 4.24, "over_the_lowest_form_eV": {"r²SCAN": 0.08}}, {"form": "C", "Ni": {"height_A": 1.21, "neighbours_A": {"Al": [2.41, 2.91, 2.91, 2.96, 2.96], "Ir": [2.57, 2.61, 2.62, 2.62, 2.67, 2.68, 2.7]}, "next_atom_beyond_those_A": 3.63, "Voronoi_volume_A3": 13.8, "from_the_nearest_Al_site_A": 0.12, "Bader_charge_e": 0.03, "moment_muB": 0.7}, "emptiest_Al_site_before_it_was_emptied": {"height_A": 3.75, "neighbours_A": {"Ir": [2.53, 2.59, 2.59, 2.59, 2.6, 2.6, 2.6, 2.6], "Al": [2.98, 2.99, 2.99, 3.0, 3.01, 3.01]}, "next_atom_beyond_those_A": 4.19, "Voronoi_volume_A3": 13.4}, "nearest_atom_to_that_site_now_A": 2.49, "Ni_to_that_A": 3.07, "over_the_lowest_form_eV": {"r²SCAN": 0.57}}, {"form": "D", "Ni": {"height_A": 3.72, "neighbours_A": {"Ir": [2.52, 2.56, 2.56, 2.58, 2.62, 2.62, 2.62, 2.63], "Al": [2.93, 2.93, 2.98, 2.98, 3.01]}, "next_atom_beyond_those_A": 4.16, "Voronoi_volume_A3": 13.6, "from_the_nearest_Al_site_A": 0.04, "Bader_charge_e": 0.36, "moment_muB": 0.99}, "emptiest_Al_site_before_it_was_emptied": {"height_A": 1.33, "neighbours_A": {"Ir": [2.58, 2.58, 2.58, 2.58, 2.61, 2.65, 2.65], "Al": [2.67, 2.95, 2.95, 2.98, 3.03, 3.03]}, "next_atom_beyond_those_A": 3.73, "Voronoi_volume_A3": 13.9}, "nearest_atom_to_that_site_now_A": 2.28, "Ni_to_that_A": 2.95, "over_the_lowest_form_eV": {"r²SCAN": 0.72}}, {"form": "E", "Ni": {"height_A": 1.18, "neighbours_A": {"Al": [2.37, 2.93, 2.95, 3.03, 3.05], "Ir": [2.6, 2.6, 2.61, 2.65, 2.65, 2.67, 2.74]}, "next_atom_beyond_those_A": 3.61, "Voronoi_volume_A3": 14.2, "from_the_nearest_Al_site_A": 0.16, "Bader_charge_e": 0.05, "moment_muB": 0.77}, "emptiest_Al_site_before_it_was_emptied": {"height_A": 0.0, "neighbours_A": {"Ir": [2.59, 2.59, 2.66, 2.66, 2.67, 2.67, 2.67, 2.67], "Al": [3.03, 3.03, 3.03, 3.03, 3.06, 3.06]}, "next_atom_beyond_those_A": 4.23, "Voronoi_volume_A3": 14.3}, "nearest_atom_to_that_site_now_A": 2.59, "Ni_to_that_A": 2.93, "over_the_lowest_form_eV": {"r²SCAN": 0.83}}, {"form": "F", "Ni": {"height_A": 0.04, "neighbours_A": {"Ir": [2.62, 2.64, 2.65, 2.68, 2.69, 2.69, 2.7, 2.72], "Al": [2.72, 2.93, 2.98, 3.02, 3.07]}, "next_atom_beyond_those_A": 4.1, "Voronoi_volume_A3": 14.4, "from_the_nearest_Al_site_A": 0.07, "Bader_charge_e": 0.37, "moment_muB": 1.16}, "emptiest_Al_site_before_it_was_emptied": {"height_A": 1.33, "neighbours_A": {"Ir": [2.58, 2.58, 2.58, 2.58, 2.61, 2.65, 2.65], "Al": [2.67, 2.95, 2.95, 2.98, 3.03, 3.03]}, "next_atom_beyond_those_A": 3.73, "Voronoi_volume_A3": 13.9}, "nearest_atom_to_that_site_now_A": 2.11, "Ni_to_that_A": 2.98, "over_the_lowest_form_eV": {"r²SCAN": 0.9}}, {"form": "G", "Ni": {"height_A": 0.02, "neighbours_A": {"Ir": [2.62, 2.64, 2.65, 2.68, 2.69, 2.7, 2.71, 2.71], "Al": [2.93, 2.95, 2.96, 2.97, 3.05, 3.08]}, "next_atom_beyond_those_A": 4.16, "Voronoi_volume_A3": 14.4, "from_the_nearest_Al_site_A": 0.07, "Bader_charge_e": 0.42, "moment_muB": 1.14}, "emptiest_Al_site_before_it_was_emptied": {"height_A": 2.49, "neighbours_A": {"Ir": [2.55, 2.55, 2.58, 2.6, 2.62, 2.62, 2.63, 2.63], "Al": [2.95, 2.95, 3.01, 3.01, 3.02, 3.06]}, "next_atom_beyond_those_A": 4.23, "Voronoi_volume_A3": 13.5}, "nearest_atom_to_that_site_now_A": 2.55, "Ni_to_that_A": 4.16, "over_the_lowest_form_eV": {"r²SCAN": 1.24}}], "main_hops": [{"hop": 1, "between_forms": ["F", "E"], "atoms_that_move_A": [["Ni", 2.88]], "Ni_at_the_top": {"height_A": 0.49, "neighbours_A": {"Al": [2.24], "Ir": [2.38, 2.42, 2.5, 2.64]}, "next_atom_beyond_those_A": 3.07, "Voronoi_volume_A3": 17.4, "Bader_charge_e": -0.01, "moment_muB": 0.93}, "top_over_its_two_ends_eV": {"r²SCAN": [1.41, 1.49]}, "top_over_the_lowest_form_eV": {"r²SCAN": 2.31}}, {"hop": 2, "between_forms": ["F", "G"], "atoms_that_move_A": [["Al", 2.79]], "Al_at_the_top": {"height_A": 1.74, "neighbours_A": {"Ir": [2.32, 2.34, 2.37, 2.42]}, "next_atom_beyond_those_A": 2.92, "Voronoi_volume_A3": 17.3, "Bader_charge_e": 2.15, "moment_muB": -0.01}, "top_over_its_two_ends_eV": {"r²SCAN": [1.73, 1.39]}, "top_over_the_lowest_form_eV": {"r²SCAN": 2.63}}, {"hop": 3, "between_forms": ["C", "D"], "atoms_that_move_A": [["Ni", 3.03]], "Ni_at_the_top": {"height_A": 2.5, "neighbours_A": {"Ir": [2.31, 2.32, 2.32, 2.37]}, "next_atom_beyond_those_A": 3.28, "Voronoi_volume_A3": 17.5, "Bader_charge_e": 0.34, "moment_muB": 1.07}, "top_over_its_two_ends_eV": {"r²SCAN": [2.79, 2.63]}, "top_over_the_lowest_form_eV": {"r²SCAN": 3.36}}], "lowest_route_along_[1-10]": {"hops_in_a_repeat": 6, "repeat_A": {"[1-10]": 4.23, "[11-1]": 0.0}, "highest_hop": 2, "migration_barrier_eV": {"r²SCAN": 2.63, "PBEsol": 2.64, "RPBE": 2.37}}, "lowest_route_along_[11-1]": {"hops_in_a_repeat": 13, "repeat_A": {"[1-10]": 0.0, "[11-1]": 5.18}, "highest_hop": 3, "migration_barrier_eV": {"r²SCAN": 3.36, "PBEsol": 3.58, "RPBE": 3.24}}}], "result": {"in the perfect crystal": {"migration_barrier_eV": {"r²SCAN": 2.8, "PBEsol": 3.02, "RPBE": 2.7}}, "along [1-10]": {"migration_barrier_eV": {"r²SCAN": 2.63, "PBEsol": 2.64, "RPBE": 2.37}}, "along [11-1]": {"migration_barrier_eV": {"r²SCAN": 3.36, "PBEsol": 3.58, "RPBE": 3.24}}, "segregation_energy_eV_negative_if_bound": {"r²SCAN": 0.35, "PBEsol": 0.32, "RPBE": 0.33}, "easiest_top_over_the_lowest_state_in_the_perfect_crystal_eV": {"r²SCAN": 2.98, "PBEsol": 2.96, "RPBE": 2.7}, "easiest_direction_less_the_perfect_crystal_eV": {"r²SCAN": -0.17, "PBEsol": -0.38, "RPBE": -0.34}, "agreement": "The methods agree on the sign. In r²SCAN, PBEsol and RPBE the migration barrier is lower along the boundary. They span 0.21 eV, or 55% of the largest.", "with_the_segregation_energy_counted": {"about": "That difference plus the segregation energy is the change in the activation energy of the flux that this defect carries, while it's dilute and in equilibrium with the perfect crystal. A strongly bound one soon fills its sites, and then gains less. Another defect may carry more.", "easiest_direction_less_the_perfect_crystal_eV": {"r²SCAN": 0.18, "PBEsol": -0.06, "RPBE": -0.01}, "agreement": "The methods disagree on the sign. In PBEsol that flux has a lower activation energy along the boundary. In r²SCAN that flux has a higher activation energy along the boundary. In RPBE the difference is within 0.05 eV of zero. They span 0.24 eV, or 133% of the largest."}, "log10_rates": {"about": "The common logarithm of (kT/h) exp(−E/kT), per second, with that migration barrier as E. The prefactor is assumed, and entropies and correlation are left out, so it may be off by a few powers of ten. It's for a defect that is already there.", "at_100_C": {"easiest direction": {"r²SCAN": -22.6, "PBEsol": -22.8, "RPBE": -19.1, "spread": 3.7}, "perfect crystal": {"r²SCAN": -24.9, "PBEsol": -27.9, "RPBE": -23.6, "spread": 4.3}}, "at_400_C": {"easiest direction": {"r²SCAN": -6.5, "PBEsol": -6.6, "RPBE": -4.6, "spread": 2.0}, "perfect crystal": {"r²SCAN": -7.8, "PBEsol": -9.5, "RPBE": -7.1, "spread": 2.4}}}}, "structures": {"of": "Ni in place of Al, with one Al vacancy, at the boundary, relaxed in r²SCAN", "cell_A": [[8.4672, 5.1851, 0.0], [-8.4672, 5.1851, 0.0], [0.0, 0.0, 24.7844]], "boundary_at_z_A": 12.39, "symbols": "Ir Ir Ir Ir Ir Ir Ir Ir Ir Ir Ir Ir Al Al Al Al Al Al Al Al Al Al Al Al Ir Ir Ir Ir Ir Ir Ir Ir Ir Ir Ir Ir Ir Ir Ir Ir Ir Ir Ir Ir Ir Ir Ir Ir Ir Ir Ir Ir Ir Ir Ir Ir Ir Ir Ir Ir Ir Ir Ir Ir Ir Ir Ir Ir Ir Ir Ir Ir Ir Ir Ir Ir Ir Ir Ir Ir Ir Ir Ir Ir Ir Ir Ir Ir Ir Ir Ir Ir Al Al Al Al Al Al Al Al Al Al Al Al Al Al Al Al Al Al Al Al Al Al Al Al Al Al Al Al Al Al Al Al Al Al Al Al Al Al Al Al Al Al Al Al Al Al Al Al Al Al Al Al Al Al Al Al Al Al Al Al Al Al Al Al Al Al Ni", "lowest_form_A": [[-2.12, 6.96, 0.0], [-4.23, 8.66, 1.37], [-4.23, 8.66, 23.42], [2.12, 1.78, 0.0], [0.0, 3.48, 1.37], [0.0, 3.48, 23.42], [2.12, 6.96, 0.0], [0.0, 8.66, 1.37], [0.0, 8.66, 23.42], [6.35, 6.96, 0.0], [4.23, 8.66, 1.37], [4.23, 8.66, 23.42], [-2.12, 9.56, 0.0], [-4.23, 6.09, 1.33], [-4.23, 6.09, 23.45], [2.12, 4.37, 0.0], [0.0, 0.9, 1.33], [0.0, 0.9, 23.45], [2.12, 9.56, 0.0], [0.0, 6.09, 1.33], [0.0, 6.09, 23.45], [6.35, 9.56, 0.0], [4.23, 6.09, 1.33], [4.23, 6.09, 23.45], [-2.12, 5.2, 2.53], [-4.24, 6.92, 3.79], [-2.12, 8.64, 4.99], [-4.24, 5.18, 6.21], [-2.12, 6.9, 7.43], [-4.24, 8.62, 8.63], [-2.13, 10.36, 9.87], [-4.24, 6.87, 11.06], [-2.05, 8.56, 12.41], [-4.24, 6.93, 13.75], [-2.12, 10.37, 14.91], [-4.24, 8.64, 16.15], [-2.13, 6.91, 17.37], [-4.24, 5.19, 18.58], [-2.12, 8.65, 19.8], [-4.23, 6.92, 21.0], [-2.12, 5.2, 22.26], [2.12, 0.01, 2.53], [-0.0, 1.73, 3.78], [2.12, 3.46, 4.99], [-0.0, -0.01, 6.21], [2.11, 1.71, 7.43], [0.0, 3.44, 8.62], [2.12, 5.18, 9.87], [0.01, 1.72, 11.03], [2.04, 3.37, 12.41], [-0.02, 1.72, 13.75], [2.12, 5.18, 14.91], [0.0, 3.43, 16.16], [2.12, 1.72, 17.37], [0.0, -0.01, 18.58], [2.12, 3.46, 19.8], [0.0, 1.73, 21.0], [2.12, 0.01, 22.26], [2.12, 5.2, 2.53], [-0.0, 6.92, 3.78], [2.12, 8.64, 4.99], [-0.0, 5.18, 6.21], [2.11, 6.9, 7.42], [-0.01, 8.62, 8.62], [2.13, 10.35, 9.89], [-0.01, 6.9, 11.03], [2.0, 8.57, 12.36], [0.01, 6.9, 13.75], [2.12, 10.36, 14.91], [-0.0, 8.62, 16.16], [2.1, 6.9, 17.36], [-0.01, 5.18, 18.58], [2.12, 8.64, 19.79], [-0.0, 6.92, 21.0], [2.12, 5.2, 22.26], [6.35, 5.2, 2.53], [4.23, 6.92, 3.78], [6.35, 8.64, 4.99], [4.23, 5.19, 6.21], [6.35, 6.9, 7.42], [4.23, 8.63, 8.65], [6.33, 10.35, 9.89], [4.23, 6.92, 11.03], [6.46, 8.57, 12.36], [4.23, 6.92, 13.72], [6.34, 10.36, 14.91], [4.23, 8.62, 16.15], [6.36, 6.9, 17.36], [4.23, 5.19, 18.58], [6.35, 8.64, 19.79], [4.23, 6.92, 21.0], [6.35, 5.2, 22.26], [-2.12, 7.78, 2.5], [-4.24, 9.52, 3.76], [-2.12, 6.05, 4.99], [-4.24, 7.78, 6.23], [-2.12, 9.5, 7.45], [-4.24, 6.02, 8.69], [-2.16, 7.79, 9.94], [-2.13, 5.96, 12.43], [-4.24, 9.49, 13.63], [-2.12, 7.77, 14.87], [-4.24, 6.0, 16.07], [-2.12, 9.5, 17.34], [-4.24, 7.78, 18.56], [-2.12, 6.05, 19.8], [-4.24, 9.52, 21.03], [-2.12, 7.79, 22.28], [2.12, 2.6, 2.5], [-0.0, 4.33, 3.76], [2.12, 0.86, 4.99], [-0.0, 2.58, 6.21], [2.12, 4.31, 7.45], [0.0, 0.84, 8.68], [2.15, 2.6, 9.94], [0.01, 4.31, 11.06], [2.12, 0.78, 12.43], [-0.01, 4.31, 13.72], [2.12, 2.58, 14.87], [0.02, 0.84, 16.11], [2.12, 4.32, 17.34], [0.0, 2.58, 18.57], [2.12, 0.86, 19.8], [-0.0, 4.33, 21.03], [2.12, 2.6, 22.28], [2.12, 7.78, 2.5], [-0.0, 9.51, 3.76], [2.12, 6.05, 4.98], [-0.0, 7.77, 6.21], [2.12, 9.5, 7.46], [-0.01, 6.02, 8.68], [2.12, 7.77, 9.91], [-0.02, 9.49, 11.06], [2.14, 5.98, 12.38], [0.0, 9.49, 13.72], [2.16, 7.81, 14.84], [-0.03, 6.02, 16.11], [2.13, 9.5, 17.32], [-0.0, 7.77, 18.57], [2.12, 6.05, 19.8], [0.0, 9.51, 21.03], [2.12, 7.78, 22.28], [6.35, 7.78, 2.5], [4.23, 9.51, 3.76], [6.35, 6.05, 4.98], [4.23, 7.78, 6.24], [6.34, 9.5, 7.46], [4.23, 6.02, 8.68], [6.34, 7.78, 9.91], [4.23, 9.47, 11.41], [6.32, 5.97, 12.38], [6.31, 7.81, 14.84], [4.23, 6.05, 16.1], [6.34, 9.5, 17.32], [4.23, 7.78, 18.54], [6.35, 6.05, 19.8], [4.23, 9.52, 21.02], [6.35, 7.78, 22.28], [-4.24, 9.48, 11.24]], "top_of_the_easiest_route_A": [[-2.12, 6.96, 0.0], [-4.23, 8.66, 1.37], [-4.23, 8.66, 23.42], [2.12, 1.78, 0.0], [0.0, 3.48, 1.37], [0.0, 3.48, 23.42], [2.12, 6.96, 0.0], [0.0, 8.66, 1.37], [0.0, 8.66, 23.42], [6.35, 6.96, 0.0], [4.23, 8.66, 1.37], [4.23, 8.66, 23.42], [-2.12, 9.56, 0.0], [-4.23, 6.09, 1.33], [-4.23, 6.09, 23.45], [2.12, 4.37, 0.0], [0.0, 0.9, 1.33], [0.0, 0.9, 23.45], [2.12, 9.56, 0.0], [0.0, 6.09, 1.33], [0.0, 6.09, 23.45], [6.35, 9.56, 0.0], [4.23, 6.09, 1.33], [4.23, 6.09, 23.45], [-2.12, 5.21, 2.52], [-4.24, 6.93, 3.76], [-2.11, 8.68, 4.95], [-4.23, 5.2, 6.17], [-2.11, 6.97, 7.34], [-4.24, 8.66, 8.6], [-2.1, 10.39, 9.87], [-4.23, 6.93, 11.01], [-2.15, 8.54, 12.41], [-4.23, 6.86, 13.75], [-2.13, 10.29, 14.94], [-4.24, 8.58, 16.17], [-2.12, 6.88, 17.38], [-4.24, 5.15, 18.59], [-2.12, 8.62, 19.81], [-4.24, 6.9, 21.01], [-2.12, 5.19, 22.26], [2.12, 0.02, 2.52], [0.0, 1.74, 3.77], [2.12, 3.47, 4.97], [0.02, 0.01, 6.19], [2.12, 1.74, 7.4], [0.04, 3.47, 8.57], [2.12, 5.2, 9.86], [0.07, 1.59, 11.1], [2.18, 3.38, 12.43], [-0.0, 1.66, 13.8], [2.07, 5.11, 14.91], [-0.0, 3.4, 16.17], [2.12, 1.68, 17.37], [-0.01, -0.03, 18.59], [2.11, 3.44, 19.8], [-0.0, 1.72, 21.01], [2.12, 0.0, 22.26], [2.12, 5.2, 2.52], [0.0, 6.93, 3.76], [2.12, 8.66, 4.97], [0.0, 5.2, 6.18], [2.12, 6.92, 7.4], [0.02, 8.66, 8.59], [2.14, 10.36, 9.87], [-0.02, 6.92, 11.01], [2.15, 8.6, 12.41], [-0.02, 6.84, 13.71], [2.1, 10.31, 14.94], [-0.01, 8.59, 16.17], [2.1, 6.87, 17.37], [-0.01, 5.16, 18.59], [2.11, 8.62, 19.81], [-0.0, 6.9, 21.01], [2.11, 5.19, 22.26], [6.35, 5.21, 2.52], [4.24, 6.93, 3.78], [6.35, 8.67, 4.97], [4.23, 5.2, 6.2], [6.35, 6.92, 7.41], [4.23, 8.66, 8.62], [6.3, 10.61, 9.71], [4.25, 6.92, 11.06], [6.18, 8.42, 12.69], [4.18, 6.82, 13.8], [6.35, 10.3, 14.94], [4.21, 8.58, 16.19], [6.33, 6.86, 17.4], [4.22, 5.15, 18.59], [6.34, 8.62, 19.81], [4.23, 6.9, 21.01], [6.35, 5.19, 22.26], [-2.12, 7.8, 2.5], [-4.23, 9.53, 3.75], [-2.11, 6.07, 4.96], [-4.23, 7.8, 6.19], [-2.11, 9.54, 7.44], [-4.28, 6.08, 8.61], [-2.11, 7.89, 9.9], [-4.25, 9.51, 11.05], [-4.25, 9.45, 13.72], [-2.11, 7.69, 14.86], [-4.23, 5.99, 16.12], [-2.13, 9.46, 17.36], [-4.24, 7.74, 18.58], [-2.12, 6.02, 19.81], [-4.24, 9.5, 21.04], [-2.12, 7.78, 22.29], [2.12, 2.61, 2.5], [0.0, 4.34, 3.75], [2.12, 0.88, 4.97], [-0.01, 2.6, 6.2], [2.13, 4.35, 7.44], [-0.02, 0.89, 8.68], [2.09, 2.64, 9.95], [2.16, 0.8, 12.4], [-0.05, 4.27, 13.45], [2.11, 2.54, 14.87], [-0.01, 0.81, 16.15], [2.1, 4.28, 17.34], [-0.0, 2.57, 18.57], [2.11, 0.84, 19.81], [-0.0, 4.31, 21.03], [2.12, 2.59, 22.29], [2.12, 7.79, 2.5], [0.0, 9.53, 3.75], [2.12, 6.06, 4.97], [0.01, 7.8, 6.19], [2.15, 9.52, 7.44], [0.03, 6.05, 8.65], [2.14, 7.78, 9.92], [0.01, 9.41, 11.04], [2.12, 5.97, 12.34], [-0.01, 9.43, 13.71], [2.08, 7.71, 14.86], [-0.02, 5.98, 16.11], [2.1, 9.47, 17.36], [-0.01, 7.75, 18.58], [2.11, 6.02, 19.81], [-0.0, 9.5, 21.04], [2.11, 7.78, 22.29], [6.35, 7.79, 2.5], [4.24, 9.53, 3.75], [6.35, 6.08, 5.0], [4.25, 7.79, 6.22], [6.35, 9.5, 7.45], [4.25, 6.09, 8.7], [7.29, 8.74, 10.65], [4.37, 9.49, 11.05], [6.34, 5.93, 12.37], [4.2, 9.47, 13.74], [6.34, 7.68, 15.0], [4.2, 5.98, 16.14], [6.34, 9.47, 17.35], [4.22, 7.75, 18.59], [6.34, 6.02, 19.83], [4.23, 9.5, 21.04], [6.35, 7.78, 22.29], [-2.1, 5.79, 12.29]]}, "notes_on_the_results": {"doubts": ["For Ni in place of Al, with one Al vacancy, at the boundary: its route along [11-1] passes a form with an atom on another element's site, and such routes weren't sought systematically."]}, "run_times": ["search for forms and paths on the learned potential PET-MAD (159 atoms): 1,724 s on 16 vCPUs (AMD EPYC).", "r²SCAN relaxations of forms, paths and saddles in the DFT code, 11 runs (159 atoms): 29 to 166 s each on one H100.", "force constants on the learned potential PET-MAD, from which DFT's optimiser starts, 10 runs (159 atoms): 40 to 216 s each on 8 vCPUs (AMD EPYC, Intel Xeon).", "search for forms and paths on the learned potential PET-MAD, 9 runs (127 to 159 atoms): 3 to 202 s each on 8 vCPUs (AMD EPYC, Intel Xeon).", "r²SCAN single point, with a search for lower electronic states, in the DFT code, 18 runs (127 to 432 atoms): 40 to 339 s each on one H100.", "PBEsol stresses of the perfect crystal, for its lattice, in the DFT code (2 atoms): 8 s on 16 vCPUs (AMD EPYC).", "PBEsol single point, with a search for lower electronic states, in the DFT code, 7 runs (127 to 160 atoms): 21 to 24 s each on one H100.", "RPBE stresses of the perfect crystal, for its lattice, in the DFT code (2 atoms): 8 s on 16 vCPUs (AMD EPYC).", "RPBE single point, with a search for lower electronic states, in the DFT code, 7 runs (127 to 160 atoms): 24 to 39 s each on one H100.", "r²SCAN single point, with a search for lower electronic states, in the DFT code, 2 runs (128 to 160 atoms): 322 to 694 s each on 16 vCPUs (AMD EPYC).", "r²SCAN relaxations of forms, paths and saddles in the DFT code, 6 runs (127 atoms): 528 to 1,728 s each on 16 vCPUs (AMD EPYC 9755, Intel Xeon 6975P-C).", "r²SCAN relaxation (127 atoms): 749 s on 8 vCPUs (AMD EPYC 9755).", "r²SCAN relaxation (431 atoms): 61 s on one H100."]}